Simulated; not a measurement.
{"formula": "MgAl2C2", "space_group": "P-3m1", "property": "point defect", "of": {"defect": "Al vacancy"}, "method": {"name": "r²SCAN supercell at one k-point, searched from several starting structures in PBEsol, corrected for its size, and set against HSE06's band edges", "program": "VASP 6.6.1, with our DFT code for the band edges and the permittivity, and pydefect 0.10.1 for the correction", "known_error": "This sort of defect wasn't checked systematically, but donors' levels deeper than 0.1 eV were 0.4 eV from measured ones on average, and anion vacancies' 0.6 eV, and localised holes were up to 0.8 eV too deep; formation energies were 0.5 eV off for Schottky and Frenkel pairs, nearly all in halides, and a like calculation of neutral oxygen vacancies was 0.8 eV off."}, "notes": ["Charges from +3 to −3 were calculated, in a supercell of 90 atoms whose images lie 10.1 Å apart. There, at one mean-value k-point, away from Γ, VASP relaxed 29 defect structures with PBEsol, and then, with r²SCAN, the best at each charge that the defect held. A relaxation stops, often at its first step in the second functional, once it is predicted to gain under 4 meV more in the first or 8 meV in the second, and that gain is counted. One that runs out of steps may have up to 50 meV left. The size correction (after Kumagai and Oba) uses a static permittivity of 15 to 30 by axis.", "Aligned by the mean electrostatic potential, HSE06's valence-band top lies 0.42 eV below r²SCAN's, and its conduction-band bottom 0.04 eV below r²SCAN's, whose gap is 2.12 eV with the supercell's settings. Unless it is said below, a deep level stays put while those edges move, so its depth changes by that edge's shift.", "At a charge of −1 or above, the vacancy's holes can bond the anions around it in many ways. So further starting structures brought those anions together, or moved one towards the empty site. The most promising new structures, if any, were also relaxed in r²SCAN, and count where it finds them clearly lower. A still lower one isn't ruled out.", "The remaining notes are on the crystal's structure and ground state.", "The gap in r²SCAN is typically 20 to 30% too narrow, by our tests."], "caution": "Some of these results are doubtful; see the notes after them.", "structure": {"cell": {"a": 3.373, "c": 5.785}, "sites": [["Mg", "1a", 0, 0, 0], ["Al", "2d", "1/3", "2/3", 0.3506], ["C", "2d", "1/3", "2/3", 0.7296]], "relaxed_in": "r²SCAN", "starting_structure": "a measured one from the Crystallography Open Database"}, "values": {"host_band_gap_eV": 2.49, "stable_charges": null, "transition_levels": [{"charges": "0/-2", "above_valence_band_eV": null, "below_conduction_band_eV": null}, {"charges": "-2/-3", "above_valence_band_eV": 1.09, "below_conduction_band_eV": 1.4, "kind": "hole localised at the defect"}], "formation_energy_with_fermi_level_at_valence_band_top_eV": {"0": null, "-1": 5.29, "-2": 5.53, "-3": 6.62}, "formation_energy_with_fermi_level_in_mid_gap_eV": 2.88, "growth_for_these_energies": {"favours_the_defect": "most", "chemical_potentials_from_elements_at_0_K_eV": {"Al": -0.47}, "in_equilibrium_with": ["elemental C", "elemental Mg"]}, "opposite_growth": {"chemical_potentials_from_elements_at_0_K_eV": {"Al": -0.12}, "in_equilibrium_with": ["elemental Mg", "solid Al₄C₃ from the Materials Project"], "adds_to_formation_energy_eV": 0.35}, "unpaired_electrons": {"-2": 1, "-3": 0}}, "ground_state": {"method": "r²SCAN", "program": "our DFT code", "energy_above_hull_meV_per_atom": 0, "magnetic_order": "none"}, "notes_on_the_results": {"notes": ["The level (0/−2) isn't given: a further hole may well be held like the one before it, but this method can't show how deeply. At the level (−2/−3) the hole is localised on a single C (one with 3 Al and 3 Mg neighbours). Its energy is taken from the orbital that it empties, in the distorted cell with that orbital filled, since r²SCAN would spread it out, and moves with the valence-band top from r²SCAN to HSE06. In our tests holes that spread this far over their neighbours came out 0.2 to 0.3 eV too deep in a cell of the usual size.", "At a charge of −3, its 4 nearest C (at first 2.00 to 2.19 Å away) move about 0.15 Å outwards. At a charge of +3, one C atom nearby moves 2.7 Å, into the empty site, and then has 2 C at 1.35 Å. At a charge of −2 the defect has the localised hole. 41% of its orbital is on one C, with 38% in all on four more C nearby. The first C's 3 bonds to Al, of 1.96 to 2.09 Å, lengthen by 0.04 Å, and its 3 bonds to Mg, of 2.26 to 2.34 Å, lengthen by between 0.06 and 0.11 Å.", "The following capture's numbers are only for information, and aren't settled, since the carrier is loosely trapped, and in GaN such a one's emission came out 0.8 eV too low. At a charge of −2 the defect can capture an electron from the conduction-band bottom, which frees 1.40 eV. The atoms then move, by 1.3 amu^½ Å in mass-weighted distance, and give 0.50 eV to phonons, so the emission peaks at 0.90 eV. Of that relaxation, 0.20 eV is the correction for the cell's size, mostly for the ions' polarisation beyond it. The motion and its forces are only those within the cell. By the forces that set off that motion, the phonons' mean energy is 61 meV, and so the Huang–Rhys factor is 8.3. That makes the band 0.41 eV wide at half its height in the cold, and 0.45 eV at 300 K. The two states' parabolas cross 0.41 eV up, which is the classical barrier to capture without light. Any error in HSE06's gap passes into these energies.", "These further numbers aren't settled. By r²SCAN's own states, at +3, +2, +1, 0, −1, −2 and −3, without the trapped one, (0/−1) lies 0.79 eV inside the valence band, and (+3/−2) lies 0.74 eV above the valence-band top. A carrier in a wide orbital is counted from its band edge there, and moves with it from r²SCAN to HSE06. The energy of so spread a hole depends on the cell. At its one k-point, the perfect crystal's highest filled level lies 0.26 eV below the valence-band top.", "Whether a charge more positive than 0 is stable isn't known, since that turns on an energy that this method can't give.", "These numbers aren't settled, and are only for information. The charges that came out stable are +3, −2 and −3. With the Fermi level at the valence-band top, the formation energy came out at 1.84 eV at a charge of +3, 3.13 eV at +2, 4.35 eV at +1 and 5.26 eV or less at 0. A bound isn't a run's energy, but that of the next charge with a weakly bound carrier added. Counted from the valence-band top, the runs put the level (+3/−2) at 0.74 eV.", "With the Fermi level less than 0.29 eV below the conduction-band bottom its energy is below zero, so it would form until it had pushed the Fermi level back.", "Only the nearest neighbours are listed, so longer bonds may be left out. HSE06 often makes so wide a gap too narrow, by a few tenths of an eV or, in the widest, by over 2 eV, so levels may lie further from one edge or both than is given, and one just inside the true gap may be missed. The edges' error also passes into the formation energies of charged states, and of those with a shallow or localised carrier."]}, "run_times": {"this_property": ["Our DFT code, r²SCAN single point (5 atoms, 196 k-points): 5 s on 4 vCPUs (AMD EPYC).", "Our DFT code, HSE06 single point with band energies (5 atoms, 196 k-points, bands at 3 k-points): 16 s on 16 vCPUs (AMD EPYC).", "Our DFT code, r²SCAN single point with band energies (5 atoms, 375 k-points, bands at 4 k-points): 3 s on 4 vCPUs (Intel Xeon 6975P-C).", "Our DFT code, r²SCAN DFPT Γ-point phonons, permittivity and Born charges with their ground state (5 atoms, 196 k-points, further k-points of its own for the field's response): 10 s on 4 vCPUs (AMD EPYC 9R45).", "pydefect, finite-size charge corrections, 40 runs: 1 to 6 s each on 4 vCPUs, summing to 1.8 min.", "Its runs, timed or not, include those on the perfect crystal, and any on an element, but not those behind its hull of competing phases."]}}